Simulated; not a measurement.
{"title": "Dissociative adsorption, on bare TiN(100): H₂ dissociates at a bond to H", "sort": "dissociative adsorption", "process": "Steps of this sort occur in chemical vapour and atomic layer deposition. These molecules and this surface are one of many combinations that were calculated for comparison, and need not be a working process.", "equation": "H₂ → H* + H*", "notation": "A star marks what is bound to the surface.", "surface": "bare TiN(100)", "molecules": ["H₂, hydrogen"], "series": [{"series": "on several surfaces: H₂ dissociates at a bond to H", "what_changes": "the surface", "here": "bare TiN(100)"}, {"series": "on bare TiN(100): HY dissociates at a bond to H", "what_changes": "the molecule HY", "here": "H₂"}], "method": {"slab": "The slab was cut from the bulk crystal, with 4 atomic layers. The lowest 2 are held at the bulk's places. The cell has r²SCAN+rVV10's own lattice constants. For this record DFT relaxed all but the 52 held atoms of the slab's 104 (Ti₅₂N₅₂), in a periodic cell of 10.77 by 10.77 Å at 90° (1.16 nm²) that is 22.5 Å high.", "dft": "Plane-wave PAW DFT in our DFT code, with a cutoff of 510 eV (around which the plane waves fade out), a 3×3 mesh of k-points centred on Γ, Gaussian smearing of 0.2 eV and a dipole correction. Each gas is one molecule in a box, at the same cutoff. Structures were converged on r²SCAN+rVV10's own forces, to 0.03 eV/Å unless a doubt says otherwise, by our optimiser, in which a learned potential only chooses the next point. Each energy is then a single point with a search for lower electronic states, magnetic ones included. The values in rev-vdW-DF2 and RPBE are such single points on r²SCAN+rVV10's structures, and not those methods' own minima or saddles. RPBE has no dispersion term, so can put a state that dispersion binds, as it does a large adsorbed molecule, far too high.", "search": "Paths were searched with the potential PET-MAD (PET-MAD-S 1.6, learned from r²SCAN without spin), with D3(BJ) added. From 3 choices of reacting atoms it relaxed 189 poses with the bonds half made, tried to climb from 8 of them to saddles, and drove the bonds from 20 other starts, and found 23 paths, repeats included. The choices were of these sorts: with the molecule's H brought to an N atom bonded to five Ti, and its H to a Ti atom bonded to five N; over one Ti atom; with the molecule's H brought to a Ti atom bonded to five N, and its H to a Ti atom bonded to five N. A second learned potential made 130 further searches for saddles and relaxed 200 poses of the adsorbed gas. 4 of the lowest paths were then tried in DFT. The record gives one that runs downhill from the gas if there is one, and otherwise the lowest, preferring those without side reactions. Each saddle has a negative curvature in DFT, and was followed down on both sides. A lower path, or another reaction altogether, may exist. Any barrier between the gas and the path's start wasn't searched for in DFT.", "zero_point_terms": "They are harmonic, from the vibrations of 12 atoms at and around the reacting bonds, with all the others held. Each is for r²SCAN+rVV10's own states, and needn't suit a method whose value is between others.", "warnings": "The optimiser's points go through the program's interface for dynamics, which can warn of a trajectory's energy whenever the search jumps to an unrelated structure. A real change of electronic state at a given structure shows against its single point, and is then listed as a doubt."}, "known_errors": ["This sort of step missed our check against measurements. Against 10 barriers from the gas to the dissociation of H₂, CH₄ and NH₃ on elemental metals, derived from experiments, r²SCAN+rVV10 was off by 0.34 eV on average (55% of their mean size), and too low in 9. Of 24 differences over 0.3 eV between those cases, r²SCAN+rVV10 had the right sign in 24, and was off by 0.26 eV (35%) on average. Most of the references are for a rigid face, where ours relaxes. That of H₂ on Ru is on the way in from the gas, where ours is a later saddle. No precursor was checked.", "In 97 random steps of this kind, searched with one potential, a second search with twice the tries found a path more than 0.1 eV lower, or one with no barrier, in 16, where barriers averaged 0.9 eV. Three slower ones hadn't ended, and neither search can find a mechanism that wasn't among its routes.", "On our structures, mostly of non-metals, VASP's single points repeated 133 of r²SCAN+rVV10's barriers to 0.008 eV on average (1% of their mean size), and 159 reaction energies to 0.012 eV (1%). A finer k-mesh moved such values by under 0.01 eV on average (under 1%), and by 0.17 eV at most.", "Reactions weren't tested so.", "Energies are electronic ones, extrapolated to no smearing, with no zero-point, thermal or entropy terms and no spin–orbit coupling. They hold for this slab and coverage, and the slab's size wasn't varied for this case."], "reacting_bonds": {"site_and_mechanism": "with the molecule's H brought to an N atom bonded to five Ti, and its H to a Ti atom bonded to five N", "bonds_to_break": ["H106–H105"], "pairs_that_the_search_drew_together": ["H106–N100", "H105–Ti90"]}, "outcome": "One saddle was found on the path.", "values": [{"quantity": "barrier", "definition": "The energy of the saddle less that of the path's start.", "eV": {"r²SCAN+rVV10": 0.86, "rev-vdW-DF2": 0.89, "RPBE": 0.94}, "agreement": "The slab's 2 methods with dispersion span 0.03 eV, or 3% of r²SCAN+rVV10's value.", "zero_point_term_to_add_eV": {"r²SCAN+rVV10": -0.03}}, {"quantity": "saddle's energy from the gas", "definition": "The energy of the saddle less that of the reactants apart. It's negative where the saddle lies below the gas's level.", "eV": {"rev-vdW-DF2": 0.78, "RPBE": 1.02}, "zero_point_term_to_add_eV": {"r²SCAN+rVV10": 0.07}}, {"quantity": "reverse barrier", "definition": "The energy of the saddle less that of the path's end.", "eV": {"r²SCAN+rVV10": 0.09, "rev-vdW-DF2": 0.06, "RPBE": 0.06}, "agreement": "The slab's 2 methods with dispersion span 0.03 eV.", "zero_point_term_to_add_eV": {"r²SCAN+rVV10": -0.08}}, {"quantity": "largest rise", "definition": "Each method's own largest rise from one state to a later one, between the reactants and the products, among the states that it calculated. In r²SCAN+rVV10 it's from the path's start to the saddle.", "eV": {"r²SCAN+rVV10": 0.86, "rev-vdW-DF2": 0.89, "RPBE": 1.02}, "agreement": "The slab's 2 methods with dispersion span 0.03 eV, or 3% of r²SCAN+rVV10's value.", "zero_point_term_to_add_eV": {"r²SCAN+rVV10": -0.03}}, {"quantity": "adsorption energy", "definition": "The energy of the path's start less that of the reactants apart. It's negative where the gas binds, before it reacts. Only places near the reacting sites were searched.", "eV": {"r²SCAN+rVV10": -0.17, "rev-vdW-DF2": -0.12, "RPBE": 0.08}, "agreement": "The slab's 2 methods with dispersion agree on the sign, and span 0.05 eV, or 29% of r²SCAN+rVV10's value. RPBE, without dispersion, has the opposite sign to r²SCAN+rVV10.", "zero_point_term_to_add_eV": {"r²SCAN+rVV10": 0.11}}, {"quantity": "reaction energy", "definition": "The energy of the path's end less that of the reactants apart. It's negative where the step releases energy. The product is the minimum in which this path ends, and may not be the lowest.", "eV": {"rev-vdW-DF2": 0.72, "RPBE": 0.96}, "zero_point_term_to_add_eV": {"r²SCAN+rVV10": 0.15}}, {"quantity": "reaction energy to the lowest product found", "definition": "The same equation's energy, to the lowest product of a separate search over sites and conformers, which a learned potential proposed and DFT relaxed. No path to that product was calculated. This case's series take this value. Its route or site, before it relaxed: with the molecule's H brought to a Ti atom bonded to five N, and its H to a Ti atom bonded to five N. In it Ti82 is bonded to H106, N95, N103, N104, N94 and N69; Ti86 is bonded to H105, N94, N93, N95, N99 and N73; H105 is bonded to Ti86; H106 is bonded to Ti82.", "eV": {"rev-vdW-DF2": 0.64, "RPBE": 0.8}}], "rate_constants": {"about": "log₁₀ of rates in s⁻¹ over one saddle at one site, by harmonic transition-state theory. Each takes its method's energies, and r²SCAN+rVV10's quantum vibrations of the atoms that the zero-point terms cover, with those under 50 cm⁻¹ raised to that. The spread is that of the methods with dispersion. It isn't the whole error, since tunnelling, other paths, anharmonic motion and the other atoms' entropy are left out. None is given where a barrier is too low for the theory, or from a molecule that the method binds by under 3kT. They haven't been checked against measurements, and aren't rates of growth or etching.", "tables": [{"of": "From the gas over the saddle. It's for a free site and an ideal gas at 1 Torr, and holds while adsorbed molecules mostly desorb again. None is given where they would mostly fill the site.", "rates": [{"celsius": 100, "log10_per_second": {"r²SCAN+rVV10": -5.7, "rev-vdW-DF2": -6.9, "RPBE": -10.2}, "spread_in_decades": 1.2}, {"celsius": 200, "log10_per_second": {"r²SCAN+rVV10": -3.7, "rev-vdW-DF2": -4.7, "RPBE": -7.3}, "spread_in_decades": 1.0}, {"celsius": 300, "log10_per_second": {"r²SCAN+rVV10": -2.4, "rev-vdW-DF2": -3.2, "RPBE": -5.4}, "spread_in_decades": 0.8}, {"celsius": 400, "log10_per_second": {"r²SCAN+rVV10": -1.5, "rev-vdW-DF2": -2.2, "RPBE": -4.0}, "spread_in_decades": 0.7}]}]}, "notes": ["RPBE's values are less sure, since the program warned of the path's start (density in vacuum)."], "states": {"about": "All of these are r²SCAN+rVV10's, unless a key names another method. An atom's number is its place in the cell, and a bonded neighbour is any atom within about 1.3 times the sum of the covalent radii, which at a saddle can be a mere contact. Energies count from the surface before the step, with any arriving gas far away. An imaginary wavenumber is from DFT's curvature along a direction that the optimiser's model gave, so its size is a lower limit. Stiff vibrations are the harmonic ones above 1300 cm⁻¹, of the atoms around the reacting bonds alone. Where a molecule has no bound empty level, its LUMO is a state of its box. A d band's centre is taken from 10 eV below the Fermi level to 5 eV above. The dipole is the whole cell's, and is positive where its positive end is on top.", "in_order": [{"state": "the surface before the step", "is": "a minimum", "bonded_neighbours_Å": {"Ti90": "N77 2.00, N99 2.12, N100 2.12, N98 2.12, N103 2.12", "N100": "Ti87 2.12, Ti88 2.12, Ti91 2.12, Ti90 2.12, Ti65 2.16"}, "bader_charges_e": {"Ti90": 1.84, "N100": -1.78}, "work_function_eV": 2.79, "d_band_centres_from_the_fermi_level_eV": {"Ti90": 0.6}, "dipole_e_Å": -0.14}, {"state": "the arriving gas", "is": "a molecule of H₂", "lengths_Å": {"H106–H105": 0.74}, "stiff_vibrations_per_cm": [4432], "bonded_neighbours_Å": {"H105": "H106 0.74", "H106": "H105 0.74"}, "bader_charges_e": {"H105": 0.0, "H106": 0.0}, "homo_lumo_gap_eV": {"r²SCAN+rVV10": 10.91}}, {"state": "the path's start", "is": "a minimum", "energy_eV": -0.17, "lengths_Å": {"H106–H105": 0.76, "H106–N100": 2.72, "H105–Ti90": 2.25}, "stiff_vibrations_per_cm": [4165], "bonded_neighbours_Å": {"Ti90": "N77 2.04, N103 2.12, N99 2.12, N100 2.13, N98 2.13", "N100": "Ti88 2.11, Ti87 2.12, Ti91 2.12, Ti90 2.13, Ti65 2.16", "H105": "H106 0.76", "H106": "H105 0.76"}, "bader_charges_e": {"Ti90": 1.83, "N100": -1.78, "H105": -0.01, "H106": -0.01, "sum over the atoms from the gas": -0.02}, "work_function_eV": 2.68, "dipole_e_Å": -0.08}, {"state": "the saddle", "is": "a saddle", "lengths_Å": {"H106–H105": 1.15, "H106–N100": 1.24, "H105–Ti90": 1.89}, "imaginary_wavenumber_per_cm": 1103, "stiff_vibrations_per_cm": [1383, 1685], "bonded_neighbours_Å": {"Ti90": "H105 1.89, H106 1.92, N98 2.05, N77 2.10, N99 2.13, N103 2.14, N100 2.23", "N100": "H106 1.24, Ti88 2.14, Ti65 2.18, Ti87 2.19, Ti91 2.19, Ti90 2.23", "H105": "Ti90 1.89", "H106": "N100 1.24, Ti90 1.92"}, "bader_charges_e": {"Ti90": 1.86, "N100": -1.73, "H105": -0.46, "H106": 0.31, "sum over the atoms from the gas": -0.15}, "work_function_eV": 3.05, "dipole_e_Å": -0.32}, {"state": "the path's end", "is": "a minimum", "lengths_Å": {"H106–H105": 1.68, "H106–N100": 1.06, "H105–Ti90": 1.81}, "stiff_vibrations_per_cm": [1416, 2858], "bonded_neighbours_Å": {"Ti90": "H105 1.81, H106 2.13, N98 2.00, N99 2.12, N103 2.14, N77 2.15, N100 2.29", "N100": "H106 1.06, Ti88 2.16, Ti87 2.22, Ti91 2.22, Ti65 2.23, Ti90 2.29", "H105": "Ti90 1.81", "H106": "N100 1.06, Ti90 2.13"}, "bader_charges_e": {"Ti90": 1.88, "N100": -1.72, "H105": -0.54, "H106": 0.37, "sum over the atoms from the gas": -0.17}, "work_function_eV": 3.15, "dipole_e_Å": -0.39, "other_bonds_since_the_reactants": "Ti90–H106 formed"}]}, "structures": {"about": "Positions in Å of the reacting groups and the atoms that hold them, with the vacuum along +z. The slab is periodic in its plane, so two bonded atoms may be printed a cell apart. The minima and saddles are r²SCAN+rVV10's.", "the path's start": "Ti65 5.39 5.37 10.24; N77 5.80 3.31 10.23; Ti87 3.31 4.97 12.24; Ti88 4.97 7.46 12.24; Ti90 5.80 3.31 12.27; Ti91 7.46 5.80 12.24; N98 6.22 1.23 12.40; N99 3.72 2.90 12.39; N100 5.38 5.40 12.40; N103 7.88 3.73 12.39; H105 5.88 2.95 14.49; H106 5.72 3.68 14.49", "the saddle": "Ti65 5.39 5.36 10.27; N77 5.80 3.31 10.24; Ti87 3.24 4.97 12.23; Ti88 4.96 7.51 12.25; Ti90 5.81 3.24 12.34; Ti91 7.52 5.82 12.23; N98 6.22 1.23 12.40; N99 3.71 2.90 12.37; N100 5.38 5.42 12.45; N103 7.89 3.74 12.37; H105 5.69 3.82 14.13; H106 5.51 4.76 13.49", "the path's end": "Ti65 5.39 5.36 10.25; N77 5.80 3.31 10.25; Ti87 3.22 4.97 12.23; Ti88 4.96 7.54 12.24; Ti90 5.82 3.19 12.40; Ti91 7.55 5.82 12.23; N98 6.22 1.23 12.40; N99 3.71 2.90 12.36; N100 5.37 5.44 12.48; N103 7.89 3.73 12.36; H105 5.75 3.53 14.17; H106 5.46 5.02 13.44"}, "run_times": ["search for the step's paths with the learned potential PET-MAD and D3(BJ) (106 atoms): 1,298 s on 16 vCPUs (AMD EPYC).", "first guesses at the step's saddles with the learned potential PET-MAD and D3(BJ) (106 atoms): 342 s on 16 vCPUs (Intel Xeon).", "searches for saddles and their ends with a learned potential, and not DFT, 3 runs (106 atoms): 5 to 122 s each on one shared H100.", "turning groups about their bonds, with no energies: 2 s on 4 vCPUs (Intel Xeon).", "relaxations with a learned potential, and not DFT, 2 runs (106 atoms): 11 to 28 s each on one shared H100.", "checks of the proposed structures with the learned potential PET-MAD and D3(BJ), 2 runs (106 atoms): 28 to 138 s each on 8 vCPUs (Intel Xeon).", "r²SCAN+rVV10 relaxation in our DFT code, with the learned potential PET-MAD choosing the steps, 6 runs (104 to 106 atoms): 124 to 286 s each on 16 vCPUs (AMD EPYC, Intel Xeon).", "r²SCAN+rVV10 single point in our DFT code, with a search for lower electronic states, 9 runs (104 to 106 atoms): 568 to 1,729 s each on 16 vCPUs (AMD EPYC, Intel Xeon, Intel Xeon 6975P-C).", "r²SCAN+rVV10 relaxation of a molecule in our DFT code, with the learned potential PET-MAD choosing the steps (2 atoms): 11 s on 8 vCPUs (AMD EPYC).", "r²SCAN+rVV10 single point of a molecule in our DFT code, with a search for lower electronic states (2 atoms): 13 s on 8 vCPUs (AMD EPYC).", "r²SCAN+rVV10 search for saddles and their ends in our DFT code, with the learned potential PET-MAD choosing the steps (106 atoms): 3,025 s on 16 vCPUs (AMD EPYC).", "search for the lowest product with the learned potential PET-MAD and D3(BJ) (106 atoms): 245 s on 16 vCPUs (AMD EPYC).", "rev-vdW-DF2 single point in our DFT code, with a search for lower electronic states, 2 runs (104 to 106 atoms): 488 to 819 s each on 16 vCPUs (AMD EPYC, Intel Xeon).", "RPBE single point in our DFT code, with a search for lower electronic states, 2 runs (104 to 106 atoms): 362 to 958 s each on 16 vCPUs (AMD EPYC, Intel Xeon).", "rev-vdW-DF2 single point of a molecule in our DFT code, with a search for lower electronic states (2 atoms): 9 s on 8 vCPUs (AMD EPYC).", "RPBE single point of a molecule in our DFT code, with a search for lower electronic states (2 atoms): 5 s on 8 vCPUs (AMD EPYC).", "rev-vdW-DF2 single points on 3 structures in our DFT code, with a search for lower electronic states (106 atoms): 1,795 s on 16 vCPUs (Intel Xeon).", "RPBE single points on 3 structures in our DFT code, with a search for lower electronic states (106 atoms): 1,743 s on 16 vCPUs (AMD EPYC 9755).", "r²SCAN+rVV10 force constants by finite differences in our DFT code, 4 runs (104 to 106 atoms): 1,981 to 4,353 s each on 16 vCPUs (AMD EPYC, Intel Xeon).", "r²SCAN+rVV10 force constants by finite differences in our DFT code (2 atoms): 19 s on 8 vCPUs (AMD EPYC)."]}